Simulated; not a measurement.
{"formula": "CsP4N7", "space_group": "Pnma", "property": "relaxed structure and formation energy", "method": {"name": "r²SCAN", "program": "dft", "known_error": "On compounds other than oxides and halides in our tests, it missed measured formation enthalpies by 0.06 eV per atom and volumes by 1.6% on average. Its competing phases and elements may have used any of our builds. Put on one zero, their energies agreed within 0.13 meV per atom in nine of ten, but about one magnetic run in fifty ended in another state."}, "notes": ["A learned potential took the relaxation's first steps, and DFT finished it. No distortion of lower symmetry was looked for, except any that an order of spins or orbitals brings, so the crystal may be unstable against one.", "The hull is built from a list of measured and predicted phases of these elements, in the same method. Most of those were relaxed by a learned potential and then loosely by DFT, which in a few left the potential's cell as it was.", "A label such as P1 counts that element's sites, in the structure's order.", "The formation energy is relative to bcc Cs, black P (measured enthalpies usually start from red P or else from white P, which lies higher) and N₂ molecules.", "The gap in r²SCAN is typically 20 to 30% too narrow, by our tests."], "caution": "Some of these results are doubtful; see the notes after them.", "structure": {"cell": {"a": 10.002, "b": 12.46, "c": 4.727}, "sites": [["Cs", "4c", 0.1441, 0.25, 0.222], ["P", "8d", 0.0886, 0.6292, 0.2169], ["P", "8d", 0.1573, 0.5005, 0.7252], ["N", "4c", 0.379, 0.25, 0.7951], ["N", "8d", 0.0577, 0.0959, 0.6805], ["N", "8d", 0.1169, 0.6049, 0.8908], ["N", "8d", 0.2019, 0.5456, 0.3914]], "relaxed_in": "r²SCAN", "before_relaxation": {"source": "a calculated one from the Materials Project", "space_group": "Pnma", "cell": {"a": 10.095, "b": 12.547, "c": 4.758}, "sites": [["Cs", "4c", 0.1433, 0.25, 0.2261], ["P", "8d", 0.0884, 0.6293, 0.2158], ["P", "8d", 0.1584, 0.5005, 0.7274], ["N", "4c", 0.3802, 0.25, 0.7968], ["N", "8d", 0.0588, 0.096, 0.6894], ["N", "8d", 0.1203, 0.6062, 0.8908], ["N", "8d", 0.2001, 0.5449, 0.3912]]}}, "values": {"formation_energy_eV_per_atom": -0.623, "energy_above_hull_meV_per_atom": 0, "cohesive_energy_eV_per_atom": 4.6, "band_gap_eV": 4.33, "gap_is_direct": false, "least_direct_gap_eV": 4.38, "density_g_per_cm3": 4.0, "volume_Å3_per_atom": 12.27, "magnetic_order": "none", "dimensions_of_bonding": 3, "is_polar": false, "nearest_neighbours_Å": {"P–N": 1.57, "Cs–N": 3.02}, "neighbours": {"Cs": "14 N at 3.02 to 3.61 Å and 2 P at 3.46 Å [2 more P at 3.69 Å]", "P1": "4 N (1 at 1.58, 2 at 1.60 and 1 at 1.75 Å) and 1 Cs at 3.46 Å", "P2": "4 N (2 at 1.57, 1 at 1.71 and 1 at 1.73 Å)", "N1": "2 P at 1.58 Å (144° apart) and 4 Cs (1 at 3.10 and 3 at 3.50 to 3.61 Å)", "N2 and N3": "2 P at 1.57 to 1.60 Å (133 to 138° apart) and 2 Cs at 3.02 to 3.31 Å", "N4": "3 P (1 at 1.71, 1 at 1.73 and 1 at 1.75 Å) and 1 Cs at 3.36 Å"}, "lowest_mixture_of_other_formulas": [{"formula": "Cs3P6N11", "space_group": "P4_132", "share_of_atoms": 0.556, "formation_energy_eV_per_atom": -0.765, "structure_is_from": "the Materials Project"}, {"formula": "P3N5", "space_group": "C2/c", "share_of_atoms": 0.444, "formation_energy_eV_per_atom": -0.421, "structure_is_from": "the Materials Project"}], "energy_above_that_mixture_meV_per_atom": -10}, "notes_on_the_results": {"notes": ["Through its 4 N, P1 shares corners with 5 P (P–N–P 117 to 144°). Through its 4 N, P2 shares corners with 6 P (P–N–P 117 to 138°). That count leaves out Cs.", "Learned potentials relaxed some other structures of this formula and put them higher, and DFT didn't calculate them, so one may still be lower. The nearest is in space group C2/c, and is estimated to lie about 50 meV per atom higher.", "The relaxed crystal is itself among the listed phases, one from the Materials Project, and the Materials Project or the COD lists a sample in its space group.", "No moments survive from a start with parallel spins.", "The band gap is indirect, from the zone-boundary point k = (0.5, 0, 0.5) to a point near k = (0, 0, 0.33). The least direct gap lies at a point near k = (0, 0, 0.36). Here k is in the reciprocal axes of the conventional cell."]}, "run_times": {"relaxation_and_ground_state": ["The learned potential PET-MAD, first guess at the structure, which DFT may not use (48 atoms): 18 s on 4 vCPUs (AMD EPYC).", "r²SCAN single point, 2 runs (48 atoms): 13 s (72 k-points) and 14 s (16 k-points, spin-polarised) on 16 vCPUs (AMD EPYC).", "r²SCAN relaxation (48 atoms, 16 k-points, 7 steps): 16 s on 16 vCPUs (AMD EPYC).", "r²SCAN single point with band energies, 2 runs (48 atoms, 16 k-points): 19 s (bands at 25 k-points) and 26 s (bands at 48 k-points) on 16 vCPUs (AMD EPYC).", "Together these used 25 vCPU-minutes."]}}